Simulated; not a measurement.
{"formula": "Ti4NbN2", "space_group": "R-3m", "property": "plasma frequency and Fermi velocity", "method": {"name": "r²SCAN", "program": "The DFT code and BoltzTraP2 26.3.1", "known_error": "In our tests on 28 metals, its plasma frequencies missed the measured ones by 13% in the median and were mostly too high, most of all in the magnets Fe and FeSn, at 1.7 and 2.6 times the measured."}, "notes": ["BoltzTraP2 interpolated the bands from 1633 irreducible k-points. The sums over the Fermi surface are at 300 K, without spin–orbit coupling. The plasma frequency is Drude's, unscreened. All electrons are taken to have one mean free path λ, which isn't calculated. Correlations that make electrons heavier are left out.", "These are the figures of the magnetic order that is given, and can change much with that order."], "caution": "The crystal's structure or ground state is in some doubt; see the notes after the results.", "values": {"plasma_frequency_eV": 3.18, "rms_fermi_velocity_1e5_m_per_s": 3.13, "resistivity_times_mean_free_path_1e-16_ohm_m2": 17.2, "lowest_plasma_frequency_eV": 1.77, "highest_plasma_frequency_eV": 3.68, "resistivity_times_mean_free_path_along_best_axis_1e-16_ohm_m2": 13.3, "resistivity_times_mean_free_path_along_worst_axis_1e-16_ohm_m2": 41.9, "spin_polarisation_of_current_percent": -9}, "structure": {"cell": {"a": 2.973, "c": 36.418}, "sites": [["Ti", "6c", 0, 0, 0.1325], ["Ti", "6c", 0, 0, 0.4018], ["Nb", "3a", 0, 0, 0], ["N", "6c", 0, 0, 0.2333]], "relaxed_in": "r²SCAN", "starting_structure": "a calculated one from the Alexandria database"}, "ground_state": {"method": "r²SCAN", "program": "dft", "energy_above_hull_meV_per_atom": 81, "magnetic_order": "ferromagnetic", "kind_of_order_is_decided_in_this_method": false}, "notes_on_the_results": {"notes": ["The plasma frequency is 3.68 eV in the ab plane and 1.77 along c, with a root mean square of 3.18.", "The resistivity times λ is 13.3 × 10⁻¹⁶ Ω m² in the ab plane and 41.9 along c, with a harmonic mean of 17.2.", "The mean plasma frequency is 2.15 eV for the majority spin and 2.34 eV for the minority spin, which add in squares. In these sums the two spins have 0.23 and 0.29 states per eV and atom, with root-mean-square velocities of 3.20 and 3.08 × 10⁵ m/s. With one relaxation time, the current's spin polarisation is 9%, in favour of the minority spin.", "The remaining notes are on the crystal's structure and ground state.", "The magnetic order is undecided, since the lowest states are too close to rank with confidence. DFT often gives a metal weak moments that the real one lacks, so this one's may not be real."]}, "run_times": {"this_property": ["r²SCAN single point with band energies, 8 runs (7 atoms, 1,250 k-points, spin-polarised): from 10 s (bands at 111 k-points) to 35 s (bands at 816 k-points) on 16 vCPUs, summing to 2.5 min.", "BoltzTraP2, band interpolation and Boltzmann transport, 4 runs (7 atoms, 12 bands): from 6 s (111 irreducible k-points) to 17 s (1,633 irreducible k-points) on 4 vCPUs (Intel Xeon), summing to 37 s.", "Together these used 42 vCPU-minutes."]}}